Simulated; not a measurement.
{"formula": "(NH4)2CO3·H2O", "space_group": "Pnma", "property": "effective masses", "method": {"name": "r²SCAN+rVV10 without spin–orbit coupling or phonons, as the bare bands' conductivity masses, averaged over each edge's carriers at 300 K", "program": "The DFT code and BoltzTraP2 26.3.1"}, "notes": ["A carrier's mass is the harmonic mean over directions.", "The distance to the next band is the least at one k-point, among the states within 0.1 eV of the edge.", "Values are capped at 50 mₑ. A heavier mass is only rough, and the interpolation's noise can make it far too light.", "Coordinates of k are in the reciprocal axes of the conventional cell.", "The remaining notes are on the crystal's structure and ground state.", "In a crystal of molecules, the gap in r²SCAN+rVV10 was typically 35 to 45% narrower than by G₀W₀ in our tests."], "caution": "Some of these results are doubtful; see the notes after them.", "structure": {"cell": {"a": 11.826, "b": 4.382, "c": 11.087}, "sites": [["C", "4c", 0.2019, 0.25, 0.1201], ["H", "4c", 0.3046, 0.25, 0.9211], ["H", "4c", 0.3576, 0.25, 0.2983], ["H", "4c", 0.4487, 0.25, 0.9055], ["H", "4c", 0.4897, 0.25, 0.3578], ["H", "8d", 0.1181, 0.5593, 0.9293], ["H", "8d", 0.1266, 0.0717, 0.584], ["H", "8d", 0.1323, 0.5568, 0.3067], ["O", "4c", 0.0914, 0.25, 0.5459], ["O", "4c", 0.1231, 0.25, 0.2], ["O", "4c", 0.1768, 0.25, 1.0069], ["O", "4c", 0.3066, 0.25, 0.1524], ["N", "4c", 0.3715, 0.25, 0.8603], ["N", "4c", 0.4033, 0.25, 0.379]], "relaxed_in": "r²SCAN+rVV10", "starting_structure": "a calculated one from the Materials Cloud three-dimensional crystals database, as copied in the data set Massive Atomic Diversity"}, "values": {"electron_mass_mₑ": 0.63, "electron_masses_by_direction_mₑ": {"along a": 0.59, "along c": 0.62, "along b": 0.67}, "electron_density_of_states_mass_mₑ": 0.63, "effective_density_of_conduction_states_at_300_K_per_cm3": 1.2e+19, "conduction_bottom_at": "Γ", "distance_to_the_next_conduction_band_eV": 0.85, "hole_mass_mₑ": 21, "hole_masses_by_direction_mₑ": {"along b": 11, "along c": 28, "along a": "over 50"}, "hole_density_of_states_mass_mₑ": 21, "effective_density_of_valence_states_at_300_K_per_cm3": 2.3e+21, "valence_top_at": "near k = (0, 0.42, 0)", "distance_to_the_next_valence_band_eV": 0.0}, "ground_state": {"method": "r²SCAN+rVV10", "program": "dft", "energy_above_hull_meV_per_atom": 0, "magnetic_order": "none"}, "notes_on_the_results": {"notes": ["Holes, whose edge lies at a point near k = (0, 0.42, 0): 10.7 mₑ along b, 27.9 along c and 79 along a, with a harmonic mean of 21.1. Their density-of-states mass, with all bands and valleys, is 20.6 mₑ. At the edge's own wavevector, the next band lies 0.03 eV lower. Among the states within 0.1 eV of the edge, that vertical distance falls to zero."], "on_the_method": {"known_error": "We have no test on crystals of molecules or on bands as narrow as its holes', whose masses depend strongly on the functional, and whose real carriers often hop as small polarons."}}, "run_times": {"this_property": ["r²SCAN+rVV10 single point with band energies, 7 runs (68 atoms, 20 k-points): from 8 s (bands at 9 k-points) to 48 s (bands at 320 k-points) on 16 vCPUs (AMD EPYC), summing to 2.6 min.", "BoltzTraP2, band interpolation and Boltzmann transport (68 atoms, 6 bands, 280 irreducible k-points): 9 s on 4 vCPUs (AMD EPYC).", "Together these used 42 vCPU-minutes."]}}